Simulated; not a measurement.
{"series": "one dangling bond's passivants (at H99, a dangling bond on Ge, backed by three Ge) in a stack of nitrided GeO₂ on Ge(001), by the passivant", "what_changes": "the passivant", "about": "These values are gathered from the members' own records, and the series may have further members that aren't given here. A pair of members is compared in the methods that have both. The methods disagree on it if two put it in opposite orders, each by more than any stated margin, and it's otherwise too close to tell if one is within that margin. Signs are counted likewise. A percentage is null where the mean size is within the margin. Agreement between methods doesn't show that they're right.", "quantities": [{"quantity": "the binding energy against the free atoms or radicals, in eV, with the Fermi level at mid-gap in Ge", "methods_and_checks": ["Plane-wave PAW DFT, with waves that fade out about a cutoff of 510 eV and end at 561, the one k-point (¼, ¼, ¼) and 0.01 eV of Gaussian smearing. The meta-GGA r²SCAN and the screened hybrid HSE06 each relaxed all the atoms, at a fixed lattice. The learned potential PET-MAD proposed the forms. Each defect is in its lowest held charge, and a group such as OH is whole unless a note says otherwise. A layer's band edges are calculated apart, in the same functional on a k-mesh, and lined up by the potential at its inner atoms. They are the bulk material's, and lack a thin layer's confinement, though a monolayer's are those of the lone sheet. A crystal's have r²SCAN's shift from spin–orbit coupling, which nothing else has, and a glass's lie in the tails of its bands. Against 10 measured activation energies of H₂'s reaction with dangling bonds and of the H's loss, with zero-point terms, HSE06 was 0.35 eV off on average (16% of their size). That missed our marks, but beat predicting no change between like cases. The others' mean misses were: HISS 0.36 eV (17%), r²SCAN 0.39 eV (18%). At the Si and Ge of a channel, its barriers counted from H₂ in the gas were on average 0.33 eV too low (21%), and its energies to free an H atom 0.48 eV too high (18%). Some of the measured barriers count from H₂ dissolved in the oxide, which could move that first error by 0.1 eV (6%) either way. Those are all in Si, SiGe, SiC or SiO₂, and no other material's, passivant's or step's energy was checked. r²SCAN's anharmonic X–H stretches were on average 2.6% from 12 measured ones, some of them on free surfaces. That failed our check, as it did no better between like cases than predicting no change. Against 10 measured levels of dangling bonds at Si and SiC under SiO₂, HSE06 was 0.58 eV off on average (28% of the gap). That failed our check, as it did no better between like cases than predicting no change. On Si its +1/0 levels were on average 0.31 eV too low (28%), and its 0/−1 levels 0.13 eV too high (12%). On SiC those of a C adatom over a second-layer C, which may not be the measured centre, were 2.01 eV too high (62%). Against 46 measured levels of main-group defects in bulk crystals, placed in the middle of such stacks' channels, HSE06 gave a value for 43, and was 0.13 eV off on average (7% of the gap). That missed our marks, but beat predicting no change between like cases. Against 24 measured levels of transition metals placed likewise, HSE06 was 0.18 eV off on average (13% of the gap). That passed our check. Against 9 measured levels in insulators, which are less surely assigned, HSE06 gave a value for 7, and was 0.54 eV off on average (8% of the insulator's calculated gap), mostly too low. That missed our marks, but beat predicting no change between like cases. Against 36 measured valence offsets at insulators, HSE06 was 0.73 eV off on average (36% of their size), mostly too low. That missed our marks, but beat predicting no change between like cases. HSE06's isotropic hyperfine couplings were a median of 22% from 9 measured ones. That missed our marks, but beat predicting no change between like cases."], "members": [{"member": "F", "note": "At mid-gap HSE06 has the charge −1 when bare, and 0 with the passivant. The stack was built round an H atom at this site, so a larger passivant may have less room than one that was there as the insulator grew. With the passivant: In HSE06's charge −1 every held start rebonded, so that the defect left the site at which it was made, or spread into the glass. A level to a charge that stayed includes that rearrangement, which needn't be undone when the carrier returns. With the passivant: In charge −2 the atoms ended in different forms in HSE06 and r²SCAN, so part of their difference is one of structure.", "HSE06": 4.04, "HISS": 4.26, "r²SCAN": 4.24}, {"member": "H", "note": "At mid-gap HSE06 has the charge −1 when bare, and 0 with the passivant.", "HSE06": 2.61, "HISS": 2.84, "r²SCAN": 2.64}], "agreement": {"margin": 0.05, "all methods": {"on_each_member's_sign": {"agree": 2, "disagree": 0}, "on_each_pair's_order": {"agree": 1, "disagree": 0}}, "HISS against HSE06": {"on_each_member's_sign": {"agree": 2, "disagree": 0}, "on_each_pair's_order": {"agree": 1, "disagree": 0}, "mean_difference": 0.225, "mean_absolute_difference_as_percent_of_the_mean_size": 6.8, "mean_absolute_difference_in_changes_between_members_as_percent_of_their_mean_size": 0.7}, "r²SCAN against HSE06": {"on_each_member's_sign": {"agree": 2, "disagree": 0}, "on_each_pair's_order": {"agree": 1, "disagree": 0}, "mean_difference": 0.115, "mean_absolute_difference_as_percent_of_the_mean_size": 3.5, "mean_absolute_difference_in_changes_between_members_as_percent_of_their_mean_size": 11.9}}}, {"quantity": "the energy that passivation takes up, in eV, with atoms exchanged with their elements and the Fermi level at mid-gap in Ge", "methods_and_checks": ["Plane-wave PAW DFT, with waves that fade out about a cutoff of 510 eV and end at 561, the one k-point (¼, ¼, ¼) and 0.01 eV of Gaussian smearing. The meta-GGA r²SCAN and the screened hybrid HSE06 each relaxed all the atoms, at a fixed lattice. The learned potential PET-MAD proposed the forms. Each defect is in its lowest held charge, and a group such as OH is whole unless a note says otherwise. A layer's band edges are calculated apart, in the same functional on a k-mesh, and lined up by the potential at its inner atoms. They are the bulk material's, and lack a thin layer's confinement, though a monolayer's are those of the lone sheet. A crystal's have r²SCAN's shift from spin–orbit coupling, which nothing else has, and a glass's lie in the tails of its bands. Against 10 measured activation energies of H₂'s reaction with dangling bonds and of the H's loss, with zero-point terms, HSE06 was 0.35 eV off on average (16% of their size). That missed our marks, but beat predicting no change between like cases. The others' mean misses were: HISS 0.36 eV (17%), r²SCAN 0.39 eV (18%). At the Si and Ge of a channel, its barriers counted from H₂ in the gas were on average 0.33 eV too low (21%), and its energies to free an H atom 0.48 eV too high (18%). Some of the measured barriers count from H₂ dissolved in the oxide, which could move that first error by 0.1 eV (6%) either way. Those are all in Si, SiGe, SiC or SiO₂, and no other material's, passivant's or step's energy was checked. r²SCAN's anharmonic X–H stretches were on average 2.6% from 12 measured ones, some of them on free surfaces. That failed our check, as it did no better between like cases than predicting no change. Against 10 measured levels of dangling bonds at Si and SiC under SiO₂, HSE06 was 0.58 eV off on average (28% of the gap). That failed our check, as it did no better between like cases than predicting no change. On Si its +1/0 levels were on average 0.31 eV too low (28%), and its 0/−1 levels 0.13 eV too high (12%). On SiC those of a C adatom over a second-layer C, which may not be the measured centre, were 2.01 eV too high (62%). Against 46 measured levels of main-group defects in bulk crystals, placed in the middle of such stacks' channels, HSE06 gave a value for 43, and was 0.13 eV off on average (7% of the gap). That missed our marks, but beat predicting no change between like cases. Against 24 measured levels of transition metals placed likewise, HSE06 was 0.18 eV off on average (13% of the gap). That passed our check. Against 9 measured levels in insulators, which are less surely assigned, HSE06 gave a value for 7, and was 0.54 eV off on average (8% of the insulator's calculated gap), mostly too low. That missed our marks, but beat predicting no change between like cases. Against 36 measured valence offsets at insulators, HSE06 was 0.73 eV off on average (36% of their size), mostly too low. That missed our marks, but beat predicting no change between like cases. HSE06's isotropic hyperfine couplings were a median of 22% from 9 measured ones. That missed our marks, but beat predicting no change between like cases."], "members": [{"member": "F", "note": "At mid-gap HSE06 has the charge −1 when bare, and 0 with the passivant. The stack was built round an H atom at this site, so a larger passivant may have less room than one that was there as the insulator grew. With the passivant: In HSE06's charge −1 every held start rebonded, so that the defect left the site at which it was made, or spread into the glass. A level to a charge that stayed includes that rearrangement, which needn't be undone when the carrier returns. With the passivant: In charge −2 the atoms ended in different forms in HSE06 and r²SCAN, so part of their difference is one of structure.", "HSE06": -3.26, "HISS": -3.61, "r²SCAN": -3.38}, {"member": "H", "note": "At mid-gap HSE06 has the charge −1 when bare, and 0 with the passivant.", "HSE06": -0.35, "HISS": -0.58, "r²SCAN": -0.31}], "agreement": {"margin": 0.05, "all methods": {"on_each_member's_sign": {"agree": 2, "disagree": 0}, "on_each_pair's_order": {"agree": 1, "disagree": 0}}, "HISS against HSE06": {"on_each_member's_sign": {"agree": 2, "disagree": 0}, "on_each_pair's_order": {"agree": 1, "disagree": 0}, "mean_difference": -0.29, "mean_absolute_difference_as_percent_of_the_mean_size": 16.1, "mean_absolute_difference_in_changes_between_members_as_percent_of_their_mean_size": 4.1}, "r²SCAN against HSE06": {"on_each_member's_sign": {"agree": 2, "disagree": 0}, "on_each_pair's_order": {"agree": 1, "disagree": 0}, "mean_difference": -0.04, "mean_absolute_difference_as_percent_of_the_mean_size": 4.4, "mean_absolute_difference_in_changes_between_members_as_percent_of_their_mean_size": 5.5}}}]}